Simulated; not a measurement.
{"formula": "Nb2RuB2", "space_group": "P4/mnc", "property": "barrier to an atom's migration", "of": {"atom": "B", "mechanism": "vacancy", "path": "the easiest that leads in all three directions"}, "method": {"name": "r²SCAN in a supercell, on paths from nudged elastic bands in the learned potential PET-MAD", "program": "The DFT code, with UPET 0.3.1 and ASE 3.30 for the paths", "known_error": ""}, "notes": ["The barrier is the least energy, above the lowest form of one isolated vacancy, at which the hops that were found join into one network in three directions. The energy to make the vacancy, its binding to other defects, and zero-point motion are left out.", "The supercell has 80 atoms and repeats every 10.8 Å, with the crystal's lattice held. The vacancy is neutral, since the crystal is a metal.", "The potential's own figures and the size corrections come from structures that the learned potential PET-MAD relaxed and DFT didn't. The potential was trained on r²SCAN.", "Each energy has its own size correction, for the strain between the defect and its periodic copies, which the potential finds in a cell of 320 atoms.", "The search follows a limited number of forms and hops, and can miss a lower path.", "Fixed settings of the search for hops, unless a run says otherwise: BFGS relaxes the defect's forms to 0.015 eV/Å or for 150 steps, whichever comes first. Each hop is first relaxed halfway along, in up to 5 of the roomiest ways past the atoms in between. Only hops that may bear on a barrier, and a few more, get a band, by one of those ways. Another way gets one only if its middle lies below that band's top, so a lower way can be missed. A band starts with 5 to 9 images between its ends, and has springs of 1 eV/Å² and the improved tangent. FIRE moves it to 0.3 eV/Å or for 25 steps, and then, with its top image climbing and looser limits for the others, to 0.04 eV/Å or for 80 steps. A band that passes a resting place is split there. A top image that hasn't settled is then moved on its own, by BFGS. A hop is given up if its ends relax to other places, if over 0.12 eV/Å is left on its top image, or if an atom jumps over 2.2 Å between images. In a larger cell BFGS relaxes each form and saddle to 0.01 eV/Å or for 110 steps, with a saddle kept from moving along its unstable mode, or along its band if none is found. It counts as lost there if its fastest atom's distance to one of its 4 nearest neighbours changes by over 0.3 Å. Any band still running 120 minutes into the search is stopped, and so is any relaxation at 180 minutes.", "Fixed settings of the denser bands in PET-MAD: up to 12 hops that still have no saddle, and may decide the easiest path or the barrier that was asked for, get such bands from two starts, and keep the lower. Those have 7 to 35 images between their ends, whatever number the run has set, and springs of 5 eV/Å². FIRE moves them whole for up to 250 steps, and only then do their top images climb, by BFGS. They are given up 220 minutes into the search, and in this potential the search's other two limits on time are 180 minutes longer than usual.", "Fixed settings of DFT's correction of a hop: it takes up to 10 quasi-Newton steps, which start from the potential's force constants and move no atom over 0.2 Å. They end once the next is predicted to change the energy by under 0.02 eV, or 0.06 after the last that is allowed, and that change is added. A saddle whose first forces reach 0.15 eV/Å (rms) is also tested by a step off it, if any step is left."], "caution": "Some of these results are doubtful; see the notes after them.", "structure": {"cell": {"a": 5.899, "c": 6.811}, "sites": [["Nb", "8h", 0.1667, 0.313, 0], ["Ru", "4e", 0, 0, 0.2792], ["B", "8g", 0.1122, 0.6122, 0.25]], "relaxed_in": "r²SCAN", "starting_structure": "a calculated one from the Open Quantum Materials Database"}, "values": {"barrier_in_all_three_directions_eV": 4.58, "hops_calculated_in_DFT": [{"between": "two B sites", "length_Å": 3.37, "direction": "along ⟨210⟩", "saddle_above_the_lowest_form_eV": 4.07}, {"between": "two B sites", "length_Å": 3.41, "direction": "along c", "saddle_above_the_lowest_form_eV": 4.58}, {"between": "two B sites", "length_Å": 4.79, "direction": "along ⟨212⟩", "saddle_above_the_lowest_form_eV": 5.42}], "neighbours_of_the_moving_atom": {"at_the_limiting_saddle": "3 Nb at 1.98 to 2.29 Å and 2 Ru at 2.14 Å", "nearest_other_atom_there": "B at 2.97 Å", "nearest_Nb_there_had_they_not_moved": "1.54 to 2.48 Å", "nearest_Nb_when_it_is_on_its_lattice_site": "6 at 2.41 to 2.47 Å"}, "size_correction_in_the_barrier_eV": -0.08, "by_the_learned_potential_alone": {"barrier_in_all_three_directions_eV": 4.7, "energies_along_the_limiting_hop_without_size_correction_eV": [0.0, 1.03, 3.16, 4.58, 4.78, 4.47, 2.97, 0.96, 0.01], "limiting_hop_bows_by_Å": 0.7}}, "ground_state": {"method": "r²SCAN", "program": "dft", "energy_above_hull_meV_per_atom": 33, "magnetic_order": "none"}, "notes_on_the_results": {"notes": ["On the potential's vacancy and saddle, r²SCAN found forces of 0.13 eV/Å (rms). Relaxing them in r²SCAN moved atoms by up to 0.06 Å. That took 1 step for the vacancy and 1 step for the saddle.", "Of 7 candidate hops, the potential has a finished band for 6. The search dropped 1 of the 7 beforehand, for lying over about 5 eV halfway or for sliding to another resting place. With no correction for the cell's size, it has the limiting hop's top at 4.78 eV. The lowest hops that this calculation left to the potential are one of 1.87 Å along ⟨110⟩, with its top at 1.51 eV; one of 4.76 Å in the ab plane, at 5.50 eV; one of 4.79 Å along ⟨212⟩, at 5.84 eV.", "The easiest path, which crosses the crystal in the ab plane, takes 4.07 eV, by a calculation that rests partly on structures which only the potential relaxed.", "The potential's own barrier is rough, as any over 3 eV is, since a potential learns few cells that are so squeezed.", "In the supercell the potential has 4.14 eV for the saddle that limits its own easiest path, and on the same structures, with no atom moved, a second potential, PET-OMat, has 4.12 eV."]}, "run_times": {"this_property": ["The learned potential PET-MAD, relaxations and nudged elastic bands for a vacancy's hops, then single points of the smaller cell in PET-OMat (79 atoms, at least 6 paths, minima and saddles relaxed again with 319 atoms): 1.8 h on 16 vCPUs (AMD EPYC).", "The learned potential PET-MAD, finite-difference Hessian to precondition DFT's steps, 4 runs (79 atoms): 57 s to 1.7 min each on 4 vCPUs, summing to 4.6 min.", "r²SCAN single point, 12 runs (79 atoms, 75 k-points): 1.7 to 2.8 min each on 16 vCPUs (AMD EPYC), summing to 29 min.", "Together these used 37 vCPU-hours."]}}